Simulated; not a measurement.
{"material": "β-Al₀.₅In₀.₂₅Ga₁.₂₅O₃/β-Al₀.₂₅In₀.₂₅Ga₁.₅O₃ on β-Ga₂O₃(001)", "family": "junctions of β-Ga₂O₃'s alloys", "design": {"substrate": "beta-Ga2O3", "face": "001", "first": "beta-Al0.5In0.25Ga1.25O3", "second": "beta-Al0.25In0.25Ga1.5O3"}, "junction": "β-Al₀.₅In₀.₂₅Ga₁.₂₅O₃/β-Al₀.₂₅In₀.₂₅Ga₁.₅O₃ on β-Ga₂O₃(001)", "structure": "β-gallia", "substrate": "β-Ga₂O₃", "face": "(001)", "method": {"program": "dft", "version": "0.2.0 for most permittivities and relaxations of superlattices", "settings": "PAW at 520 eV. Each layer is relaxed in r²SCAN as a strained bulk crystal. Its band edges are those of a dielectric-dependent hybrid, which is PBE0 with its share of exact exchange set once to the inverse of the layer's electronic permittivity in r²SCAN. r²SCAN adds the shifts from a finer k-mesh and from spin–orbit coupling. The potentials at the atoms of an r²SCAN superlattice line up the two layers, whose middles are held while the interfaces relax, and the barriers are the mean of its two interfaces'."}, "check_against_measurements": {"summary": "The barrier for electrons was compared with 10 measured junctions of β-(Al,Ga)₂O₃ on β-Ga₂O₃ (Bhuiyan et al., 2020, 2021 and 2023; Wakabayashi et al., 2018), each a valence offset from photoemission plus measured gaps, with up to 52% Al, which was rounded to eighths. Its mean error was 0.07 eV in a value and 0.12 eV in a change between two junctions, but nine of the ten come from one laboratory and are uncertain by 0.15 to 0.2 eV, and four are on (100), which isn't offered here since its calculated value depends by up to 0.2 eV on where the alloy's cell is cut. The barrier for holes, on which the type of alignment rests, failed its check, and the face's effect, alloys with In or more Al, other substrates and the gaps are unchecked.", "properties": {"barrier for electrons": {"bar": "met", "least_change_taken_as_resolved": "0.2 eV"}}, "failed": {"barrier for holes": "an error in a change of 0.133 eV, against a bar of 0.06 and 0.125 for predicting no change"}}, "warnings": "An alloy is one small ordered cell, the interfaces are undoped, and the atoms don't vibrate. Whether a layer could be grown, or would relax its strain, separate or take another structure, is untested.", "definitions": "The barrier for electrons is the second layer's conduction edge less the first's, and that for holes is the first's valence edge less the second's. Of the four methods, the last is the result, and the only one that the check against measurements speaks of. The substrate only sets the lattice in the plane. Strain is positive under tension, against a lattice that in an alloy is interpolated linearly between calculated ones.", "barriers_from_the_first_layer_into_the_second_eV": {"r²SCAN": {"electrons": -0.167, "holes": 0.113}, "HSE06": {"electrons": -0.151, "holes": 0.112}, "dielectric-dependent hybrid": {"electrons": -0.18, "holes": 0.058}, "that hybrid with spin–orbit coupling": {"electrons": -0.18, "holes": 0.058}}, "calculated_alignment": "between straddling and staggered, as one barrier is under 0.1 eV", "layers": [{"material": "β-Al₀.₅In₀.₂₅Ga₁.₂₅O₃", "is_an_ordered_model_of_an_alloy": true, "strains_along_the_cell_vectors_in_the_plane_percent": [-0.57, -0.49], "principal_strains_in_the_plane_percent": [-0.57, -0.49], "strain_along_the_growth_percent": 0.54, "mean_bonds_A": {"In–O": 2.132, "Al–O": 1.954, "Ga–O": 1.995, "Ga–O in tetrahedra": 1.845}, "electronic_permittivity_r2scan": 3.6, "share_of_exact_exchange": 0.278, "orbitals_of_the_edges_r2scan": {"valence": {"O 2p": 0.982, "Ga 3d": 0.009}, "conduction": {"O 2s": 0.294, "O 2p": 0.065, "In 5s": 0.137, "Al 3s": 0.076, "Ga 4s": 0.414, "Ga 4p": 0.009}}, "gap_eV": {"r²SCAN": 3.051, "HSE06": 4.152, "dielectric-dependent hybrid": 5.158, "that hybrid with spin–orbit coupling": 5.159}, "structure_before_relaxing_A": {"symbols": ["O", "O", "O", "O", "O", "O", "O", "O", "O", "O", "O", "O", "In", "Al", "Ga", "Al", "Ga", "Ga", "Ga", "Ga"], "cell": [[12.254, 0.0, 0.0], [0.0, 3.039, 0.0], [-1.350097, 0.0, 5.674144]], "positions": [[1.873399, 0.0, 0.624156], [8.000399, 1.5195, 0.624156], [5.731009, 0.0, 1.458255], [11.858009, 1.5195, 1.458255], [9.544065, 0.0, 2.479601], [3.417065, 1.5195, 2.479601], [1.359837, 0.0, 3.194543], [7.486837, 1.5195, 3.194543], [5.172894, 0.0, 4.215889], [-0.954106, 1.5195, 4.215889], [9.030503, 0.0, 5.049988], [2.903503, 1.5195, 5.049988], [7.663709, 0.0, 1.781681], [1.536709, 1.5195, 1.781681], [3.240193, 0.0, 3.892463], [9.367193, 1.5195, 3.892463], [10.87437, 0.0, 1.163199], [4.74737, 1.5195, 1.163199], [0.029533, 0.0, 4.510944], [6.156533, 1.5195, 4.510944]]}, "structure_after_relaxing_A": {"symbols": ["O", "O", "O", "O", "O", "O", "O", "O", "O", "O", "O", "O", "In", "Al", "Ga", "Al", "Ga", "Ga", "Ga", "Ga"], "cell": [[12.254, 0.0, 0.0], [0.0, 3.039, 0.0], [-1.357495, 0.0, 5.686723]], "positions": [[1.833737, -0.0, 0.675448], [8.086877, 1.5195, 0.486516], [5.567085, -0.0, 1.373187], [11.932303, 1.5195, 1.487294], [9.687094, 0.0, 2.614732], [3.297608, 1.5195, 2.429981], [1.309746, -0.0, 3.155807], [7.592457, 1.5195, 3.369727], [5.117476, -0.0, 4.146553], [-0.941034, 1.5195, 4.277917], [9.189158, 0.0, 5.091398], [2.829021, 1.5195, 4.983509], [7.647793, 0.0, 1.826284], [1.483876, 1.5195, 1.797271], [3.184284, -0.0, 3.826205], [9.480741, 1.5195, 3.991919], [10.934995, -0.0, 1.208879], [4.576566, 1.5195, 1.082319], [0.049668, -0.0, 4.56058], [6.105603, 1.5195, 4.481702]]}}, {"material": "β-Al₀.₂₅In₀.₂₅Ga₁.₅O₃", "is_an_ordered_model_of_an_alloy": true, "strains_along_the_cell_vectors_in_the_plane_percent": [-1.02, -1.01], "principal_strains_in_the_plane_percent": [-1.02, -1.01], "strain_along_the_growth_percent": 0.82, "mean_bonds_A": {"In–O": 2.133, "Al–O": 1.945, "Ga–O": 2.001, "Ga–O in tetrahedra": 1.843}, "electronic_permittivity_r2scan": 3.7, "share_of_exact_exchange": 0.27, "orbitals_of_the_edges_r2scan": {"valence": {"O 2p": 0.981, "Ga 4p": 0.007, "Ga 3d": 0.005}, "conduction": {"O 2s": 0.305, "O 2p": 0.037, "In 5s": 0.124, "Al 3s": 0.037, "Ga 4s": 0.48, "Ga 4p": 0.015}}, "gap_eV": {"r²SCAN": 2.997, "HSE06": 4.113, "dielectric-dependent hybrid": 5.035, "that hybrid with spin–orbit coupling": 5.036}, "structure_before_relaxing_A": {"symbols": ["O", "O", "O", "O", "O", "O", "O", "O", "O", "O", "O", "O", "In", "Al", "Ga", "Ga", "Ga", "Ga", "Ga", "Ga"], "cell": [[12.254, 0.0, 0.0], [0.0, 3.039, 0.0], [-1.356653, 0.0, 5.714983]], "positions": [[1.872678, 0.0, 0.628648], [7.999678, 1.5195, 0.628648], [5.729324, 0.0, 1.468751], [11.856324, 1.5195, 1.468751], [9.541201, 0.0, 2.497448], [3.414201, 1.5195, 2.497448], [1.356146, 0.0, 3.217535], [7.483146, 1.5195, 3.217535], [5.168023, 0.0, 4.246232], [-0.958977, 1.5195, 4.246232], [9.024669, 0.0, 5.086335], [2.897669, 1.5195, 5.086335], [7.661651, 0.0, 1.794505], [1.534651, 1.5195, 1.794505], [3.235696, 0.0, 3.920478], [9.362696, 1.5195, 3.920478], [10.873026, 0.0, 1.171571], [4.746026, 1.5195, 1.171571], [0.024321, 0.0, 4.543411], [6.151321, 1.5195, 4.543411]]}, "structure_after_relaxing_A": {"symbols": ["O", "O", "O", "O", "O", "O", "O", "O", "O", "O", "O", "O", "In", "Al", "Ga", "Ga", "Ga", "Ga", "Ga", "Ga"], "cell": [[12.254, 0.0, 0.0], [0.0, 3.039, 0.0], [-1.344973, 0.0, 5.726846]], "positions": [[1.863826, -0.0, 0.700384], [8.060545, 1.5195, 0.471579], [5.551472, -0.0, 1.361045], [11.958972, 1.5195, 1.504156], [9.684866, 0.0, 2.599188], [3.313929, 1.5195, 2.453299], [1.331437, -0.0, 3.173533], [7.534432, 1.5195, 3.350351], [5.105568, -0.0, 4.176462], [-0.862609, 1.5195, 4.330888], [9.162024, 0.0, 5.180078], [2.814063, 1.5195, 5.012792], [7.634461, -0.0, 1.816306], [1.510571, 1.5195, 1.824376], [3.195751, -0.0, 3.849309], [9.488, 1.5195, 4.024526], [10.966371, 0.0, 1.237881], [4.564347, 1.5195, 1.074418], [0.121343, 0.0, 4.620053], [6.090899, 1.5195, 4.50784]]}}], "superlattice": {"thicknesses_A": {"β-Al₀.₂₅In₀.₂₅Ga₁.₅O₃": 14.3, "β-Al₀.₅In₀.₂₅Ga₁.₂₅O₃": 14.2}, "atoms_held": [1, 4, 7, 10, 13, 16, 19, 21, 23, 25, 26, 28, 31, 34, 37, 39, 41, 44, 46, 48, 51, 53, 54, 56, 58, 60, 63, 66, 69, 72, 75, 78, 80, 82, 85, 88, 91, 93, 95, 98], "structure_before_relaxing_A": {"symbols": ["O", "O", "O", "O", "O", "O", "O", "O", "O", "O", "O", "O", "O", "O", "O", "O", "O", "O", "O", "O", "O", "O", "O", "O", "O", "O", "O", "O", "O", "O", "In", "In", "In", "Al", "Al", "Al", "Ga", "Ga", "Ga", "Ga", "Ga", "Ga", "Ga", "Ga", "Ga", "Ga", "Ga", "Ga", "Ga", "Ga", "O", "O", "O", "O", "O", "O", "O", "O", "O", "O", "O", "O", "O", "O", "O", "O", "O", "O", "O", "O", "O", "O", "O", "O", "O", "O", "O", "O", "O", "O", "In", "In", "Al", "Al", "Ga", "Ga", "Ga", "Al", "Al", "Al", "Ga", "Ga", "Ga", "Ga", "Ga", "Ga", "Ga", "Ga", "Ga", "Ga"], "cell": [[12.254, 0.0, 0.0], [0.0, 3.039, 0.0], [5.49783, 0.0, 28.533923]], "positions": [[1.863826, 0.0, 0.700384], [12.772853, 0.0, 6.42723], [11.42788, 0.0, 12.154076], [8.060545, 1.5195, 0.471579], [6.715572, 1.5195, 6.198425], [5.370599, 1.5195, 11.925271], [5.551472, 0.0, 1.361045], [4.206499, 0.0, 7.087891], [2.861526, 0.0, 12.814737], [11.958972, 1.5195, 1.504156], [10.613999, 1.5195, 7.231002], [9.269026, 1.5195, 12.957848], [9.684866, 0.0, 2.599188], [8.339893, 0.0, 8.326034], [6.99492, 0.0, 14.05288], [3.313929, 1.5195, 2.453299], [1.968956, 1.5195, 8.180145], [12.877983, 1.5195, 13.906991], [1.331437, 0.0, 3.173533], [12.240464, 0.0, 8.900379], [7.534432, 1.5195, 3.350351], [6.189459, 1.5195, 9.077197], [5.105568, 0.0, 4.176462], [3.760595, 0.0, 9.903308], [11.391391, 1.5195, 4.330888], [10.046418, 1.5195, 10.057734], [9.162024, 0.0, 5.180078], [7.817051, 0.0, 10.906924], [2.814063, 1.5195, 5.012792], [13.72309, 1.5195, 10.739638], [7.634461, 0.0, 1.816306], [6.289488, 0.0, 7.543152], [4.944515, 0.0, 13.269998], [1.510571, 1.5195, 1.824376], [12.419598, 1.5195, 7.551222], [11.074625, 1.5195, 13.278068], [3.195751, 0.0, 3.849309], [1.850778, 0.0, 9.576155], [9.488, 1.5195, 4.024526], [8.143027, 1.5195, 9.751372], [10.966371, 0.0, 1.237881], [9.621398, 0.0, 6.964727], [8.276425, 0.0, 12.691573], [4.564347, 1.5195, 1.074418], [3.219374, 1.5195, 6.801264], [14.128401, 1.5195, 12.52811], [12.375343, 0.0, 4.620053], [11.03037, 0.0, 10.346899], [6.090899, 1.5195, 4.50784], [4.745926, 1.5195, 10.234686], [10.046557, 0.0, 17.835925], [8.689062, 0.0, 23.522648], [4.045697, 1.5195, 17.646993], [14.942202, 1.5195, 23.333716], [13.779905, 0.0, 18.533664], [12.42241, 0.0, 24.220387], [7.891123, 1.5195, 18.647771], [6.533628, 1.5195, 24.334494], [5.645914, 0.0, 19.775209], [16.542419, 0.0, 25.461932], [11.510428, 1.5195, 19.590458], [10.152933, 1.5195, 25.277181], [10.880061, 0.0, 14.629561], [9.522566, 0.0, 20.316284], [8.165071, 0.0, 26.003007], [4.908772, 1.5195, 14.843481], [15.805277, 1.5195, 20.530204], [14.447782, 1.5195, 26.216927], [14.687791, 0.0, 15.620307], [13.330296, 0.0, 21.30703], [11.972801, 0.0, 26.993753], [8.629281, 1.5195, 15.751671], [7.271786, 1.5195, 21.438394], [5.914291, 1.5195, 27.125117], [6.505473, 0.0, 16.565152], [5.147978, 0.0, 22.251875], [16.044483, 0.0, 27.938598], [12.399336, 1.5195, 16.457263], [11.041841, 1.5195, 22.143986], [9.684346, 1.5195, 27.830709], [15.860613, 0.0, 18.986761], [14.503118, 0.0, 24.673484], [9.696696, 1.5195, 18.957748], [8.339201, 1.5195, 24.644471], [12.754599, 0.0, 15.299959], [11.397104, 0.0, 20.986682], [10.039609, 0.0, 26.673405], [6.797056, 1.5195, 15.465673], [5.439561, 1.5195, 21.152396], [16.336066, 1.5195, 26.839119], [6.893815, 0.0, 18.369356], [5.53632, 0.0, 24.056079], [12.789386, 1.5195, 18.242796], [11.431891, 1.5195, 23.929519], [9.619983, 0.0, 16.034334], [8.262488, 0.0, 21.721057], [6.904993, 0.0, 27.40778], [3.421918, 1.5195, 15.955456], [14.318423, 1.5195, 21.642179], [12.960928, 1.5195, 27.328902]]}, "structure_after_relaxing_A": {"symbols": ["O", "O", "O", "O", "O", "O", "O", "O", "O", "O", "O", "O", "O", "O", "O", "O", "O", "O", "O", "O", "O", "O", "O", "O", "O", "O", "O", "O", "O", "O", "In", "In", "In", "Al", "Al", "Al", "Ga", "Ga", "Ga", "Ga", "Ga", "Ga", "Ga", "Ga", "Ga", "Ga", "Ga", "Ga", "Ga", "Ga", "O", "O", "O", "O", "O", "O", "O", "O", "O", "O", "O", "O", "O", "O", "O", "O", "O", "O", "O", "O", "O", "O", "O", "O", "O", "O", "O", "O", "O", "O", "In", "In", "Al", "Al", "Ga", "Ga", "Ga", "Al", "Al", "Al", "Ga", "Ga", "Ga", "Ga", "Ga", "Ga", "Ga", "Ga", "Ga", "Ga"], "cell": [[12.254, 0.0, 0.0], [0.0, 3.039, 0.0], [5.49783, 0.0, 28.533923]], "positions": [[1.843737, 0.0, 0.68833], [12.772853, 0.0, 6.42723], [11.422928, 0.0, 12.154766], [8.082597, 1.5195, 0.485112], [6.715572, 1.5195, 6.198425], [5.368663, 1.5195, 11.929915], [5.559984, 0.0, 1.372501], [4.206499, 0.0, 7.087891], [2.870735, 0.0, 12.823599], [11.943974, 1.5195, 1.499206], [10.613999, 1.5195, 7.231002], [9.260217, 1.5195, 12.954461], [9.689356, 0.0, 2.594414], [8.339893, 0.0, 8.326034], [6.995785, 0.0, 14.080859], [3.306104, 1.5195, 2.448003], [1.968956, 1.5195, 8.180145], [12.87458, 1.5195, 13.902767], [1.327396, 0.0, 3.170143], [12.240464, 0.0, 8.900379], [7.536976, 1.5195, 3.355818], [6.189459, 1.5195, 9.077197], [5.103601, 0.0, 4.175431], [3.760595, 0.0, 9.903308], [11.392146, 1.5195, 4.336471], [10.046418, 1.5195, 10.057734], [9.162024, 0.0, 5.180078], [7.81221, 0.0, 10.909234], [2.814063, 1.5195, 5.012792], [13.727952, 1.5195, 10.743125], [7.639161, 0.0, 1.825476], [6.289488, 0.0, 7.543152], [4.956355, 0.0, 13.277861], [1.496263, 1.5195, 1.815882], [12.419598, 1.5195, 7.551222], [11.065381, 1.5195, 13.27466], [3.190466, 0.0, 3.845746], [1.850778, 0.0, 9.576155], [9.493203, 1.5195, 4.022037], [8.143027, 1.5195, 9.751372], [10.953487, 0.0, 1.205698], [9.621398, 0.0, 6.964727], [8.260498, 0.0, 12.699404], [4.572269, 1.5195, 1.087579], [3.219374, 1.5195, 6.801264], [14.134635, 1.5195, 12.53026], [12.375343, 0.0, 4.620053], [11.028685, 0.0, 10.346249], [6.090899, 1.5195, 4.50784], [4.747096, 1.5195, 10.235251], [10.044297, 0.0, 17.833481], [8.689062, 0.0, 23.522648], [4.047161, 1.5195, 17.644896], [14.942202, 1.5195, 23.333716], [13.779905, 0.0, 18.533664], [12.423385, 0.0, 24.218341], [7.891123, 1.5195, 18.647771], [6.534176, 1.5195, 24.333551], [5.645914, 0.0, 19.775209], [16.545885, 0.0, 25.462883], [11.510428, 1.5195, 19.590458], [10.153425, 1.5195, 25.277735], [10.882284, 0.0, 14.630088], [9.522566, 0.0, 20.316284], [8.166326, 0.0, 26.005158], [4.907446, 1.5195, 14.828463], [15.805277, 1.5195, 20.530204], [14.450383, 1.5195, 26.218262], [14.694777, 0.0, 15.613973], [13.330296, 0.0, 21.30703], [11.972138, 0.0, 26.990767], [8.626157, 1.5195, 15.742265], [7.271786, 1.5195, 21.438394], [5.922824, 1.5195, 27.132858], [6.503486, 0.0, 16.56182], [5.147978, 0.0, 22.251875], [16.054184, 0.0, 27.938949], [12.405508, 1.5195, 16.455285], [11.041841, 1.5195, 22.143986], [9.681108, 1.5195, 27.83307], [15.860613, 0.0, 18.986761], [14.504111, 0.0, 24.675853], [9.696696, 1.5195, 18.957748], [8.339825, 1.5195, 24.647015], [12.763513, 0.0, 15.297317], [11.397104, 0.0, 20.986682], [10.040627, 0.0, 26.677095], [6.789447, 1.5195, 15.461175], [5.439561, 1.5195, 21.152396], [16.342997, 1.5195, 26.839578], [6.892665, 0.0, 18.369066], [5.53632, 0.0, 24.056079], [12.78993, 1.5195, 18.242631], [11.431891, 1.5195, 23.929519], [9.618757, 0.0, 16.032473], [8.262488, 0.0, 21.721057], [6.914209, 0.0, 27.418867], [3.427232, 1.5195, 15.951209], [14.318423, 1.5195, 21.642179], [12.959957, 1.5195, 27.328343]]}}, "run_times": ["r²SCAN relaxation of a strained layer in the DFT code, 2 runs (20 atoms): 33 to 63 s each on 16 vCPUs (AMD EPYC, Intel Xeon).", "r²SCAN bands and permittivity of a strained layer in the DFT code, 2 runs (20 atoms): 110 to 156 s each on 16 vCPUs (AMD EPYC).", "r²SCAN, HSE06, dielectric-dependent hybrid and spin–orbit levels of a strained layer in the DFT code, 2 runs (20 atoms): 87 to 191 s each on 16 vCPUs (AMD EPYC).", "r²SCAN relaxation of the superlattice (100 atoms): 89 s on 16 vCPUs (AMD EPYC)."]}